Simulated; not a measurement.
{"series": "exchange with a surface group, as the crystal changes (reaction: Ga(CH₃)₃(g) + H* → Ga(CH₃)₂* + CH₄(g); face: (000-1); cover of the other sites: H; at a surface N atom, with one top atom in four uncovered)", "what_changes": "the crystal", "about": "These values are gathered from the members' own records, and the series may have further members that aren't given here. A pair of members is compared in the methods that have both. The methods disagree on it if two put it in opposite orders, each by more than any stated margin, and it's otherwise too close to tell if one is within that margin. Signs are counted likewise. A percentage is null where the mean size is within the margin. Agreement between methods doesn't show that they're right.", "quantities": [{"quantity": "the barrier from the lowest earlier minimum on the surface to the saddle, in eV", "methods_and_checks": ["Plane-wave PAW DFT on slabs in the DFT code, with no zero-point terms. A learned potential proposed the structures, r²SCAN+rVV10 converged them, and any other method is a single point on those. This sort of step hasn't been checked against measurements. Where 17 of our saddles' energies from the gas were set against experiments, mostly for small molecules on silicon and metals, r²SCAN+rVV10 was off by 0.38 eV on average (70% of their mean size), and too low in 16. On the same structures the error was 0.30 eV (55%) in rev-vdW-DF2, 0.28 eV (51%) in RPBE. RPBE has no dispersion term, so can put a state that dispersion binds, as it does a large adsorbed molecule, far too high. The methods' agreement is therefore also counted without it."], "members": [{"member": "AlN", "note": "Its own record lists a doubt.", "r²SCAN+rVV10": 1.43, "HSE06-D3(BJ)": 1.51, "rev-vdW-DF2": 1.33, "RPBE": 1.33, "ωB97M-V": 1.62}, {"member": "GaN", "r²SCAN+rVV10": 1.46, "HSE06-D3(BJ)": 1.54, "rev-vdW-DF2": 1.34, "RPBE": 1.35, "ωB97M-V": 1.67}, {"member": "InN", "r²SCAN+rVV10": 1.59, "HSE06-D3(BJ)": 1.7, "rev-vdW-DF2": 1.45, "RPBE": 1.45, "ωB97M-V": 1.85}], "agreement": {"margin": 0.03, "all methods but RPBE": {"on_each_member's_sign": {"agree": 3, "disagree": 0}, "on_each_pair's_order": {"agree": 2, "disagree": 0, "too_close_to_tell": 1}}, "all methods": {"on_each_member's_sign": {"agree": 3, "disagree": 0}, "on_each_pair's_order": {"agree": 2, "disagree": 0, "too_close_to_tell": 1}}, "HSE06-D3(BJ) against r²SCAN+rVV10": {"on_each_member's_sign": {"agree": 3, "disagree": 0}, "on_each_pair's_order": {"agree": 2, "disagree": 0, "too_close_to_tell": 1}, "mean_difference": 0.09, "mean_absolute_difference_as_percent_of_the_mean_size": 6.0, "mean_absolute_difference_in_changes_between_members_as_percent_of_their_mean_size": 18.7}, "rev-vdW-DF2 against r²SCAN+rVV10": {"on_each_member's_sign": {"agree": 3, "disagree": 0}, "on_each_pair's_order": {"agree": 2, "disagree": 0, "too_close_to_tell": 1}, "mean_difference": -0.12, "mean_absolute_difference_as_percent_of_the_mean_size": 8.0, "mean_absolute_difference_in_changes_between_members_as_percent_of_their_mean_size": 25.0}, "ωB97M-V against r²SCAN+rVV10": {"on_each_member's_sign": {"agree": 3, "disagree": 0}, "on_each_pair's_order": {"agree": 2, "disagree": 0, "too_close_to_tell": 1}, "mean_difference": 0.22, "mean_absolute_difference_as_percent_of_the_mean_size": 14.7, "mean_absolute_difference_in_changes_between_members_as_percent_of_their_mean_size": 43.7}, "RPBE against r²SCAN+rVV10": {"on_each_member's_sign": {"agree": 3, "disagree": 0}, "on_each_pair's_order": {"agree": 2, "disagree": 0, "too_close_to_tell": 1}, "mean_difference": -0.117, "mean_absolute_difference_as_percent_of_the_mean_size": 7.8, "mean_absolute_difference_in_changes_between_members_as_percent_of_their_mean_size": 25.0}}}, {"quantity": "the largest rise on the whole way from the reactants to the products, any desorption included, in eV", "methods_and_checks": ["Plane-wave PAW DFT on slabs in the DFT code, with no zero-point terms. A learned potential proposed the structures, r²SCAN+rVV10 converged them, and any other method is a single point on those. This sort of step hasn't been checked against measurements. Where 17 of our saddles' energies from the gas were set against experiments, mostly for small molecules on silicon and metals, r²SCAN+rVV10 was off by 0.38 eV on average (70% of their mean size), and too low in 16. On the same structures the error was 0.30 eV (55%) in rev-vdW-DF2, 0.28 eV (51%) in RPBE. RPBE has no dispersion term, so can put a state that dispersion binds, as it does a large adsorbed molecule, far too high. The methods' agreement is therefore also counted without it."], "members": [{"member": "AlN", "note": "Its own record lists a doubt.", "r²SCAN+rVV10": 1.43, "HSE06-D3(BJ)": 1.51, "rev-vdW-DF2": 1.33, "RPBE": 1.33, "ωB97M-V": 1.62}, {"member": "GaN", "r²SCAN+rVV10": 1.46, "HSE06-D3(BJ)": 1.54, "rev-vdW-DF2": 1.34, "RPBE": 1.35, "ωB97M-V": 1.67}, {"member": "InN", "r²SCAN+rVV10": 1.59, "HSE06-D3(BJ)": 1.7, "rev-vdW-DF2": 1.45, "RPBE": 1.45, "ωB97M-V": 1.85}], "agreement": {"margin": 0.03, "all methods but RPBE": {"on_each_member's_sign": {"agree": 3, "disagree": 0}, "on_each_pair's_order": {"agree": 2, "disagree": 0, "too_close_to_tell": 1}}, "all methods": {"on_each_member's_sign": {"agree": 3, "disagree": 0}, "on_each_pair's_order": {"agree": 2, "disagree": 0, "too_close_to_tell": 1}}, "HSE06-D3(BJ) against r²SCAN+rVV10": {"on_each_member's_sign": {"agree": 3, "disagree": 0}, "on_each_pair's_order": {"agree": 2, "disagree": 0, "too_close_to_tell": 1}, "mean_difference": 0.09, "mean_absolute_difference_as_percent_of_the_mean_size": 6.0, "mean_absolute_difference_in_changes_between_members_as_percent_of_their_mean_size": 18.7}, "rev-vdW-DF2 against r²SCAN+rVV10": {"on_each_member's_sign": {"agree": 3, "disagree": 0}, "on_each_pair's_order": {"agree": 2, "disagree": 0, "too_close_to_tell": 1}, "mean_difference": -0.12, "mean_absolute_difference_as_percent_of_the_mean_size": 8.0, "mean_absolute_difference_in_changes_between_members_as_percent_of_their_mean_size": 25.0}, "ωB97M-V against r²SCAN+rVV10": {"on_each_member's_sign": {"agree": 3, "disagree": 0}, "on_each_pair's_order": {"agree": 2, "disagree": 0, "too_close_to_tell": 1}, "mean_difference": 0.22, "mean_absolute_difference_as_percent_of_the_mean_size": 14.7, "mean_absolute_difference_in_changes_between_members_as_percent_of_their_mean_size": 43.7}, "RPBE against r²SCAN+rVV10": {"on_each_member's_sign": {"agree": 3, "disagree": 0}, "on_each_pair's_order": {"agree": 2, "disagree": 0, "too_close_to_tell": 1}, "mean_difference": -0.117, "mean_absolute_difference_as_percent_of_the_mean_size": 7.8, "mean_absolute_difference_in_changes_between_members_as_percent_of_their_mean_size": 25.0}}}, {"quantity": "the saddle's energy from the gas, in eV", "methods_and_checks": ["Plane-wave PAW DFT on slabs in the DFT code, with no zero-point terms. A learned potential proposed the structures, r²SCAN+rVV10 converged them, and any other method is a single point on those. This sort of step hasn't been checked against measurements. Where 17 of our saddles' energies from the gas were set against experiments, mostly for small molecules on silicon and metals, r²SCAN+rVV10 was off by 0.38 eV on average (70% of their mean size), and too low in 16. On the same structures the error was 0.30 eV (55%) in rev-vdW-DF2, 0.28 eV (51%) in RPBE. RPBE has no dispersion term, so can put a state that dispersion binds, as it does a large adsorbed molecule, far too high. The methods' agreement is therefore also counted without it."], "members": [{"member": "AlN", "note": "Its own record lists a doubt.", "r²SCAN+rVV10": -0.29, "HSE06-D3(BJ)": -0.41, "rev-vdW-DF2": -0.17, "RPBE": 0.94, "ωB97M-V": -0.15}, {"member": "GaN", "r²SCAN+rVV10": -0.32, "HSE06-D3(BJ)": -0.4, "rev-vdW-DF2": -0.18, "RPBE": 0.92, "ωB97M-V": -0.16}, {"member": "InN", "r²SCAN+rVV10": -0.28, "HSE06-D3(BJ)": -0.32, "rev-vdW-DF2": -0.11, "RPBE": 0.95, "ωB97M-V": -0.09}], "agreement": {"margin": 0.03, "all methods but RPBE": {"on_each_member's_sign": {"agree": 3, "disagree": 0}, "on_each_pair's_order": {"agree": 1, "disagree": 0, "too_close_to_tell": 2}}, "all methods": {"on_each_member's_sign": {"agree": 0, "disagree": 3}, "on_each_pair's_order": {"agree": 0, "disagree": 0, "too_close_to_tell": 3}}, "HSE06-D3(BJ) against r²SCAN+rVV10": {"on_each_member's_sign": {"agree": 3, "disagree": 0}, "on_each_pair's_order": {"agree": 1, "disagree": 0, "too_close_to_tell": 2}, "mean_difference": -0.08, "mean_absolute_difference_as_percent_of_the_mean_size": 27.0, "mean_absolute_difference_in_changes_between_members_as_percent_of_their_mean_size": null}, "rev-vdW-DF2 against r²SCAN+rVV10": {"on_each_member's_sign": {"agree": 3, "disagree": 0}, "on_each_pair's_order": {"agree": 1, "disagree": 0, "too_close_to_tell": 2}, "mean_difference": 0.143, "mean_absolute_difference_as_percent_of_the_mean_size": 48.3, "mean_absolute_difference_in_changes_between_members_as_percent_of_their_mean_size": null}, "ωB97M-V against r²SCAN+rVV10": {"on_each_member's_sign": {"agree": 3, "disagree": 0}, "on_each_pair's_order": {"agree": 1, "disagree": 0, "too_close_to_tell": 2}, "mean_difference": 0.163, "mean_absolute_difference_as_percent_of_the_mean_size": 55.1, "mean_absolute_difference_in_changes_between_members_as_percent_of_their_mean_size": null}, "RPBE against r²SCAN+rVV10": {"on_each_member's_sign": {"agree": 0, "disagree": 3}, "on_each_pair's_order": {"agree": 0, "disagree": 0, "too_close_to_tell": 3}, "mean_difference": 1.23, "mean_absolute_difference_as_percent_of_the_mean_size": 415.7, "mean_absolute_difference_in_changes_between_members_as_percent_of_their_mean_size": null}}}, {"quantity": "the adsorption energy, in eV", "methods_and_checks": ["Plane-wave PAW DFT on slabs in the DFT code, with no zero-point terms. A learned potential proposed the structures, r²SCAN+rVV10 converged them, and any other method is a single point on those. This sort of step hasn't been checked against measurements. Where 17 of our saddles' energies from the gas were set against experiments, mostly for small molecules on silicon and metals, r²SCAN+rVV10 was off by 0.38 eV on average (70% of their mean size), and too low in 16. On the same structures the error was 0.30 eV (55%) in rev-vdW-DF2, 0.28 eV (51%) in RPBE. RPBE has no dispersion term, so can put a state that dispersion binds, as it does a large adsorbed molecule, far too high. The methods' agreement is therefore also counted without it."], "members": [{"member": "AlN", "note": "Its own record lists a doubt.", "r²SCAN+rVV10": -1.73, "HSE06-D3(BJ)": -1.92, "rev-vdW-DF2": -1.5, "RPBE": -0.39, "ωB97M-V": -1.77}, {"member": "GaN", "r²SCAN+rVV10": -1.78, "HSE06-D3(BJ)": -1.94, "rev-vdW-DF2": -1.52, "RPBE": -0.43, "ωB97M-V": -1.83}, {"member": "InN", "r²SCAN+rVV10": -1.87, "HSE06-D3(BJ)": -2.02, "rev-vdW-DF2": -1.56, "RPBE": -0.5, "ωB97M-V": -1.94}], "agreement": {"margin": 0.03, "all methods but RPBE": {"on_each_member's_sign": {"agree": 3, "disagree": 0}, "on_each_pair's_order": {"agree": 2, "disagree": 0, "too_close_to_tell": 1}}, "all methods": {"on_each_member's_sign": {"agree": 3, "disagree": 0}, "on_each_pair's_order": {"agree": 2, "disagree": 0, "too_close_to_tell": 1}}, "HSE06-D3(BJ) against r²SCAN+rVV10": {"on_each_member's_sign": {"agree": 3, "disagree": 0}, "on_each_pair's_order": {"agree": 2, "disagree": 0, "too_close_to_tell": 1}, "mean_difference": -0.167, "mean_absolute_difference_as_percent_of_the_mean_size": 9.3, "mean_absolute_difference_in_changes_between_members_as_percent_of_their_mean_size": 28.6}, "rev-vdW-DF2 against r²SCAN+rVV10": {"on_each_member's_sign": {"agree": 3, "disagree": 0}, "on_each_pair's_order": {"agree": 2, "disagree": 0, "too_close_to_tell": 1}, "mean_difference": 0.267, "mean_absolute_difference_as_percent_of_the_mean_size": 14.9, "mean_absolute_difference_in_changes_between_members_as_percent_of_their_mean_size": 57.1}, "ωB97M-V against r²SCAN+rVV10": {"on_each_member's_sign": {"agree": 3, "disagree": 0}, "on_each_pair's_order": {"agree": 3, "disagree": 0}, "mean_difference": -0.0533, "mean_absolute_difference_as_percent_of_the_mean_size": 3.0, "mean_absolute_difference_in_changes_between_members_as_percent_of_their_mean_size": 21.4}, "RPBE against r²SCAN+rVV10": {"on_each_member's_sign": {"agree": 3, "disagree": 0}, "on_each_pair's_order": {"agree": 3, "disagree": 0}, "mean_difference": 1.35, "mean_absolute_difference_as_percent_of_the_mean_size": 75.5, "mean_absolute_difference_in_changes_between_members_as_percent_of_their_mean_size": 21.4}}}, {"quantity": "the reaction energy, in eV", "methods_and_checks": ["Plane-wave PAW DFT on slabs in the DFT code, with no zero-point terms. A learned potential proposed the structures, r²SCAN+rVV10 converged them, and any other method is a single point on those. This sort of step hasn't been checked against measurements. Where 17 of our saddles' energies from the gas were set against experiments, mostly for small molecules on silicon and metals, r²SCAN+rVV10 was off by 0.38 eV on average (70% of their mean size), and too low in 16. On the same structures the error was 0.30 eV (55%) in rev-vdW-DF2, 0.28 eV (51%) in RPBE. RPBE has no dispersion term, so can put a state that dispersion binds, as it does a large adsorbed molecule, far too high. The methods' agreement is therefore also counted without it."], "members": [{"member": "AlN", "note": "Its own record lists a doubt.", "r²SCAN+rVV10": -1.02, "HSE06-D3(BJ)": -1.17, "rev-vdW-DF2": -0.93, "RPBE": -0.29, "ωB97M-V": -1.03}, {"member": "GaN", "r²SCAN+rVV10": -1.01, "HSE06-D3(BJ)": -1.09, "rev-vdW-DF2": -0.9, "RPBE": -0.26, "ωB97M-V": -0.98}, {"member": "InN", "r²SCAN+rVV10": -0.97, "HSE06-D3(BJ)": -1.02, "rev-vdW-DF2": -0.87, "RPBE": -0.33, "ωB97M-V": -0.93}], "agreement": {"margin": 0.03, "all methods but RPBE": {"on_each_member's_sign": {"agree": 3, "disagree": 0}, "on_each_pair's_order": {"agree": 1, "disagree": 0, "too_close_to_tell": 2}}, "all methods": {"on_each_member's_sign": {"agree": 3, "disagree": 0}, "on_each_pair's_order": {"agree": 0, "disagree": 2, "too_close_to_tell": 1}}, "HSE06-D3(BJ) against r²SCAN+rVV10": {"on_each_member's_sign": {"agree": 3, "disagree": 0}, "on_each_pair's_order": {"agree": 2, "disagree": 0, "too_close_to_tell": 1}, "mean_difference": -0.0933, "mean_absolute_difference_as_percent_of_the_mean_size": 9.3, "mean_absolute_difference_in_changes_between_members_as_percent_of_their_mean_size": 200.0}, "rev-vdW-DF2 against r²SCAN+rVV10": {"on_each_member's_sign": {"agree": 3, "disagree": 0}, "on_each_pair's_order": {"agree": 1, "disagree": 0, "too_close_to_tell": 2}, "mean_difference": 0.1, "mean_absolute_difference_as_percent_of_the_mean_size": 10.0, "mean_absolute_difference_in_changes_between_members_as_percent_of_their_mean_size": 40.0}, "ωB97M-V against r²SCAN+rVV10": {"on_each_member's_sign": {"agree": 3, "disagree": 0}, "on_each_pair's_order": {"agree": 2, "disagree": 0, "too_close_to_tell": 1}, "mean_difference": 0.02, "mean_absolute_difference_as_percent_of_the_mean_size": 2.7, "mean_absolute_difference_in_changes_between_members_as_percent_of_their_mean_size": 100.0}, "RPBE against r²SCAN+rVV10": {"on_each_member's_sign": {"agree": 3, "disagree": 0}, "on_each_pair's_order": {"agree": 0, "disagree": 2, "too_close_to_tell": 1}, "mean_difference": 0.707, "mean_absolute_difference_as_percent_of_the_mean_size": 70.7, "mean_absolute_difference_in_changes_between_members_as_percent_of_their_mean_size": 220.0}}}]}